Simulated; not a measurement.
{"formula": "V7Au", "space_group": "I4/mmm", "property": "plasma frequency and Fermi velocity", "method": {"name": "r²SCAN", "program": "The DFT code and BoltzTraP2 26.3.1", "known_error": "In our tests on 28 metals, its plasma frequencies missed the measured ones by 13% in the median and were mostly too high, most of all in the magnets Fe and FeSn, at 1.7 and 2.6 times the measured."}, "notes": ["BoltzTraP2 interpolated the bands from 525 irreducible k-points. The sums over the Fermi surface are at 300 K, without spin–orbit coupling. The plasma frequency is Drude's, unscreened. All electrons are taken to have one mean free path λ, which isn't calculated. Correlations that make electrons heavier are left out.", "These are the figures of the magnetic order that is given, and can change much with that order."], "caution": "The crystal's structure or ground state is in some doubt; see the notes after the results.", "structure": {"cell": {"a": 4.24, "c": 12.141}, "sites": [["V", "2a", 0, 0, 0], ["V", "4e", 0, 0, 0.2449], ["V", "8g", 0, 0.5, 0.1325], ["Au", "2b", 0, 0, 0.5]], "relaxed_in": "r²SCAN", "starting_structure": "a calculated one from the Alexandria database"}, "values": {"plasma_frequency_eV": 3.93, "rms_fermi_velocity_1e5_m_per_s": 3.52, "resistivity_times_mean_free_path_1e-16_ohm_m2": 11.9, "lowest_plasma_frequency_eV": 3.79, "highest_plasma_frequency_eV": 3.99, "resistivity_times_mean_free_path_along_best_axis_1e-16_ohm_m2": 11.4, "resistivity_times_mean_free_path_along_worst_axis_1e-16_ohm_m2": 13.0}, "ground_state": {"method": "r²SCAN", "program": "dft", "energy_above_hull_meV_per_atom": 21, "magnetic_order": "antiferromagnetic", "kind_of_order_is_decided_in_this_method": false}, "notes_on_the_results": {"notes": ["The plasma frequency is 3.99 eV in the ab plane and 3.79 along c, with a root mean square of 3.93.", "The resistivity times λ is 11.4 × 10⁻¹⁶ Ω m² in the ab plane and 13.0 along c, with a harmonic mean of 11.9.", "The remaining notes are on the crystal's structure and ground state.", "Another structure of this formula, one built by analogy with a form of V₆AuGa, in space group Pm-3, lies 20 meV per atom below the crystal.", "The magnetic order is undecided, since the lowest states are too close to rank with confidence. DFT often gives a metal weak moments that the real one lacks, so this one's may not be real."]}, "run_times": {"this_property": ["r²SCAN single point with band energies, 5 runs (8 atoms, 800 k-points, spin-polarised): from 22 s (bands at 87 k-points) to 43 s (bands at 320 k-points) on 16 vCPUs (AMD EPYC), summing to 2.6 min.", "BoltzTraP2, band interpolation and Boltzmann transport, 3 runs (8 atoms, 16 bands): from 5 s (87 irreducible k-points) to 10 s (525 irreducible k-points) on 4 vCPUs (AMD EPYC), summing to 21 s.", "Together these used 44 vCPU-minutes."]}}